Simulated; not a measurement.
{"formula": "Mg3CdTe4", "space_group": "P-43m", "property": "a dopant's or impurity's charge states, levels and formation energy", "of": {"defect": "Pd on Cd's site"}, "series": ["Guests on Cd's site in Mg3CdTe4 (P-43m)", "Pd on Cd's site in different crystals"], "results": {"r²SCAN+rVV10": {"method": {"name": "r²SCAN+rVV10 supercell at one k-point, searched from several starting structures in PBEsol, corrected for its size, and set against HSE06's band edges, with the energies of the states that are stable or nearly so from a larger supercell of 96 atoms", "program": "VASP 6.6.1 for the supercells and the alignment of the band edges, and our DFT code for the host's permittivities, gap in HSE06 and competing phases, with our own scripts for the search, the relaxations and the size correction", "known_error": "As it's run here, against 33 measured levels of 4d and 5d metals on a site (21 in Si or Ge), this method was 0.18 eV off on average, or 14% of the gap (35% at worst), and mostly too high, where guessing mid-gap is 26% off. Any that it didn't find in the gap (5) count as at its edge. That passed our mark. The tests of the method as it's run here weren't blind: the calculation, and our rules for which values count, were refined after results on those cases had been seen, though nothing was fitted to them. Formation energies were checked only for 8 interstitial 3d metals in Si, and were 0.43 eV (16%) from measured ones on average, and mostly too low.", "formation_energies": "They are VASP's, all raised by 0.02 eV, which is our DFT code's difference from it on single points at a charge of 0, each with its own elements. That is because VASP's PAW files here are lighter."}, "values": {"host_band_gap_in_HSE06_eV": 2.75, "stable_charges": [1, 0, -1, -2], "transition_levels": [{"charges": "+1/0", "above_valence_band_eV": 0.55, "below_conduction_band_eV": 2.2}, {"charges": "0/-1", "above_valence_band_eV": 1.43, "below_conduction_band_eV": 1.33}, {"charges": "-1/-2", "above_valence_band_eV": 2.41, "below_conduction_band_eV": 0.34}], "formation_energy_with_fermi_level_at_valence_band_top_eV": {"+3": 2.13, "+2": 1.55, "+1": 1.35, "0": 1.9, "-1": 3.33, "-2": 5.74}, "formation_energy_with_fermi_level_in_mid_gap_eV": 1.9, "growth_for_these_energies": {"favours_the_defect": "most", "chemical_potentials_from_elements_at_0_K_eV": {"Pd": -0.45, "Cd": -0.74}, "in_equilibrium_with": ["solid PdTe₂ from the Materials Project", "solid Pd₃Te₂ from OQMD", "solid CdTe from the Materials Project"]}, "unpaired_electrons": {"+1": null, "0": null, "-1": 1, "-2": 0}, "capture_of_a_carrier": {"charge_before": -1, "captures": "hole", "zero_phonon_line_eV": 1.43, "relaxation_energy_eV": 0.25, "mean_phonon_energy_meV": 23, "huang_rhys_factor": 11.0, "classical_barrier_to_nonradiative_capture_eV": 1.39, "emission_peak_if_radiative_eV": 1.18, "emission_width_at_300_K_eV": 0.28}}, "bader_charges": {"method": "Bader's partition of r²SCAN+rVV10's density in our DFT code, on VASP's structures and spins, in units of e. They are usually much smaller than formal charges.", "by_the_cell's_charge": {"+1": {"guest": 0.04, "atom_that_it_replaces": 0.62, "nearest_neighbours": [{"element": "Te", "count": 4, "mean_charge": -1.06, "in_the_perfect_crystal": -1.36}]}, "0": {"guest": 0.04, "atom_that_it_replaces": 0.62, "nearest_neighbours": [{"element": "Te", "count": 4, "mean_charge": -1.22, "in_the_perfect_crystal": -1.36}]}, "−1": {"guest": -0.07, "atom_that_it_replaces": 0.62, "nearest_neighbours": [{"element": "Te", "count": 4, "mean_charge": -1.35, "in_the_perfect_crystal": -1.36}]}, "−2": {"guest": -0.3, "atom_that_it_replaces": 0.62, "nearest_neighbours": [{"element": "Te", "count": 4, "mean_charge": -1.44, "in_the_perfect_crystal": -1.36}]}}}, "second_code": {"method": "Our DFT code repeated the stable states in r²SCAN+rVV10 as single points on VASP's structures and spins, with its own PAW files and its own energies of the elements. It then searched each for a lower electronic state, with the spin free and the atoms held. The structures, the band edges, any change in a larger supercell and any hydrogen-like estimate are taken from the first calculation, so those aren't checked.", "levels_above_valence_band": {"(+1/0)": {"VASP_eV": 0.55, "dft_eV": 0.55, "difference_as_percent_of_the_gap": -0.1}, "(0/−1)": {"VASP_eV": 1.43, "dft_eV": 1.42, "difference_as_percent_of_the_gap": -0.1}, "(−1/−2)": {"VASP_eV": 2.41, "dft_eV": 2.42, "difference_as_percent_of_the_gap": 0.3}}, "formation_energy_from_the_elements_in_mid_gap": {"VASP_eV": 2.17, "dft_eV": 2.18, "difference_as_percent": 0.7}, "search_by_charge": {"+1": "It found no state more than 0.05 eV lower.", "0": "It found no state more than 0.05 eV lower.", "−1": "It found no state more than 0.05 eV lower.", "−2": "It found no state more than 0.05 eV lower."}}, "g0w0": {"method": "Our DFT code ran G₀W₀ from r²SCAN, without spin–orbit coupling, on the host's own cell, with a k-mesh of 3×3×3, and on the defect's closed shells, with the supercell's 48 sites and one k-point. A closed shell's quasiparticle gives the level with the atoms held, and our own code corrects that for the cell's size, taking its charge as a point. VASP's energy of the relaxation that follows is added where an electron leaves, and subtracted where one arrives. A level that takes several electrons at once is the mean of its steps. These levels weren't converged in the cell's size or checked against measurements, and a d or f level can depend strongly on the functional from which G₀W₀ starts.", "host's_gap_eV": 3.29, "levels": {"(−1/−2)": {"r²SCAN+rVV10's_level_as_percent_of_HSE06's_gap": 88, "no_value_in_G₀W₀": "No quasiparticle is mainly that orbital."}}}}, "HSE06": {"method": {"name": "HSE06 supercell at one k-point, with the atoms relaxed from where r²SCAN+rVV10 left them after a search in PBEsol, and corrected for its size, with r²SCAN+rVV10's changes of energy in a larger supercell of 96 atoms", "program": "Our DFT code, after the semilocal runs in VASP 6.6.1, with our own scripts for the search, the relaxations and the size correction", "known_error": "As it's run here, against 33 measured levels of 4d and 5d metals on a site (21 in Si or Ge), this method was 0.12 eV off on average, or 10% of the gap (32% at worst), and mostly too high, where guessing mid-gap is 26% off. Any that it didn't find in the gap (6) count as at its edge. That passed our mark. The tests of the method as it's run here weren't blind: the calculation, and our rules for which values count, were refined after results on those cases had been seen, though nothing was fitted to them."}, "values": {"host_band_gap_eV": 2.75, "stable_charges": [1, 0, -1, -2], "transition_levels": [{"charges": "+1/0", "above_valence_band_eV": 0.37, "below_conduction_band_eV": 2.38}, {"charges": "0/-1", "above_valence_band_eV": 1.24, "below_conduction_band_eV": 1.52}, {"charges": "-1/-2", "above_valence_band_eV": 2.43, "below_conduction_band_eV": 0.33}], "capture_of_a_carrier": {"charge_before": 0, "captures": "electron", "zero_phonon_line_eV": 1.52, "relaxation_energy_eV": 0.23, "mean_phonon_energy_meV": 26, "huang_rhys_factor": 8.8, "classical_barrier_to_nonradiative_capture_eV": 1.76, "emission_peak_if_radiative_eV": 1.28, "emission_width_at_300_K_eV": 0.27}}}, "DD-RSH-CAM": {"method": {"name": "DD-RSH-CAM supercell at one k-point, with the atoms relaxed from where r²SCAN+rVV10 left them after a search in PBEsol, and corrected for its size, with r²SCAN+rVV10's changes of energy in a larger supercell of 96 atoms", "program": "Our DFT code, after the semilocal runs in VASP 6.6.1, with our own scripts for the search, the relaxations and the size correction", "known_error": "As it's run here, against 31 measured levels of 4d and 5d metals on a site (21 in Si or Ge), this method was 0.17 eV off on average, or 13% of the gap (32% at worst), and mostly too high, where guessing mid-gap is 25% off. Any that it didn't find in the gap (6) count as at its edge. That passed our mark. It gave no value for 2 more. The tests of the method as it's run here weren't blind: the calculation, and our rules for which values count, were refined after results on those cases had been seen, though nothing was fitted to them."}, "values": {"host_band_gap_eV": 3.35, "stable_charges": [1, 0, -1, -2], "transition_levels": [{"charges": "+1/0", "above_valence_band_eV": 0.48, "below_conduction_band_eV": 2.87}, {"charges": "0/-1", "above_valence_band_eV": 1.39, "below_conduction_band_eV": 1.97}, {"charges": "-1/-2", "above_valence_band_eV": 3.01, "below_conduction_band_eV": 0.35}], "capture_of_a_carrier": {"charge_before": 0, "captures": "electron", "zero_phonon_line_eV": 1.97, "relaxation_energy_eV": 0.28, "mean_phonon_energy_meV": 25, "huang_rhys_factor": 11.0, "classical_barrier_to_nonradiative_capture_eV": 2.57, "emission_peak_if_radiative_eV": 1.69, "emission_width_at_300_K_eV": 0.29}}}}, "agreement": "The functionals r²SCAN+rVV10, HSE06 and DD-RSH-CAM agree that this defect can turn positive (a donor level) or negative (an acceptor level), and that it is stable at a charge of +1, 0, −1 and −2. A level counts here however deep it is, and needn't dope the crystal. Of the levels that can be compared, (0/−1) differs most: r²SCAN+rVV10, HSE06 and DD-RSH-CAM put it 52%, 45% and 41% of the way up their gaps, and differ by 11% of the gap. These results aren't independent: the hybrids start from r²SCAN+rVV10's structures and spins, or from each other's, and try no other charge, and r²SCAN+rVV10 takes HSE06's band edges.", "formation_energy_from_the_elements_in_mid_gap": {"about": "The guest comes from its element at 0 K, and any atom that it replaces returns to its own, so no compound limits their chemical potentials. The Fermi level is in the middle of HSE06's gap, and each method has its own lowest charge there. The elements have r²SCAN's structures and magnetic orders in each method, but for weak moments and moves worth under 0.05 eV, and any change that r²SCAN found in a larger supercell is added in each. Unless it's noted otherwise, the r²SCAN and rev-vdW-DF2 values are VASP's, shifted by our DFT code's difference from it on single points in r²SCAN. The HSE06 value comes from the same code and supercells as its levels, with no dispersion forces. The rev-vdW-DF2 value comes from single points in VASP on r²SCAN's structures and spins, at each charge within 0.5 eV of the lowest in r²SCAN. HSE06's and rev-vdW-DF2's formation energies haven't been checked against measurements. The charge in mid-gap is 0 in r²SCAN+rVV10, −1 in HSE06, −1 in rev-vdW-DF2. HSE06's value rests on elemental Pd, and a hybrid is poorly suited to a metal with partly filled d bands.", "r²SCAN+rVV10": {"program": "VASP, shifted towards our DFT code", "charge": 0, "energy_eV": 2.18}, "HSE06": {"program": "our DFT code", "charge": -1, "energy_eV": 1.69, "by_charge_with_fermi_level_at_valence_band_top_eV": {"+1": 1.46, "0": 1.82, "−1": 3.06, "−2": 5.49}}, "rev-vdW-DF2": {"program": "VASP, shifted towards our DFT code", "charge": -1, "energy_eV": 2.0}, "agreement": {"on_the_sign": "they agree", "spread_eV": 0.49, "spread_as_percent_of_the_mean_size": 25}}, "explaining_quantities": {"about": "These are for the first supercell, and the charges that came out stable, except those whose energy is only an estimate. Each functional relaxes from the last one's structure, and stops once it's predicted to gain under 8 meV more (16 in r²SCAN, after its first step), so distances may be a few hundredths of an Å off its own minimum, or still the last one's. One k-point can split bonds that should be equal, by as much as 6% for a soft centre in a narrow gap, and so a splitting of that size doesn't show a real distortion. A guest's move off its site may be false too. Orbitals are Kohn–Sham ones at the supercell's one k-point, which misses the band edges, and count from that functional's own valence-band top with no correction for the cell's charge, so they aren't transition levels. The nearest atoms needn't all be bonded.", "host_band_edges_on_r²SCAN+rVV10's_structure_with_the_mean_potentials_aligned": {"r²SCAN+rVV10": {"valence_band_top_eV": 0.0, "conduction_band_bottom_eV": 2.4}, "HSE06": {"valence_band_top_eV": -0.29, "conduction_band_bottom_eV": 2.46}}, "host_static_permittivity_in_r²SCAN_principal_values": [7.9, 7.9, 7.9], "r²SCAN+rVV10": {"moments_and_shares": "within VASP's atomic spheres", "nearest_atoms_of_the_replaced_atom_Å": {"Te": [2.83, 2.83, 2.83, 2.83]}, "by_charge": {"+1": {"is_settled": false, "no_atom_moved_in_this_functional": true, "nearest_atoms_Å": {"Te": [2.65, 2.65, 2.65, 2.65]}, "guest_off_its_site_Å": 0.02, "largest_move_of_a_host_atom_Å": 0.2, "the_cell's_moment_μB": 3, "moment_on_the_guest_μB": 0.93, "highest_filled_orbital": {"eV": -0.18, "percent_on_the_guest": 30}, "lowest_empty_orbital": {"eV": 0.39, "percent_on_the_guest": 49}}, "0": {"is_settled": false, "nearest_atoms_Å": {"Te": [2.68, 2.68, 2.71, 2.71]}, "guest_off_its_site_Å": 0.22, "largest_move_of_a_host_atom_Å": 0.25, "the_cell's_moment_μB": 2, "moment_on_the_guest_μB": 0.81, "highest_filled_orbital": {"eV": 0.34, "percent_on_the_guest": 50}, "lowest_empty_orbital": {"eV": 0.88, "percent_on_the_guest": 60}}, "-1": {"nearest_atoms_Å": {"Te": [2.7, 2.71, 2.71, 2.71]}, "guest_off_its_site_Å": 0.01, "largest_move_of_a_host_atom_Å": 0.2, "the_cell's_moment_μB": 1, "moment_on_the_guest_μB": 0.52, "highest_filled_orbital": {"eV": 1.05, "percent_on_the_guest": 68}, "lowest_empty_orbital": {"eV": 1.53, "percent_on_the_guest": 70}}, "-2": {"no_atom_moved_in_this_functional": true, "nearest_atoms_Å": {"Te": [2.67, 2.67, 2.67, 2.67]}, "guest_off_its_site_Å": 0.02, "largest_move_of_a_host_atom_Å": 0.18, "the_cell's_moment_μB": 0, "highest_filled_orbital": {"eV": 1.78, "percent_on_the_guest": 76}, "lowest_empty_orbital": {"eV": 3.3, "percent_on_the_guest": 3}}}}, "HSE06": {"moments_and_shares": "Hirshfeld's and Voronoi's, in our DFT code", "nearest_atoms_of_the_replaced_atom_Å": {"Te": [2.83, 2.83, 2.83, 2.83]}, "by_charge": {"+1": {"nearest_atoms_Å": {"Te": [2.67, 2.67, 2.67, 2.67]}, "guest_off_its_site_Å": 0.02, "largest_move_of_a_host_atom_Å": 0.18, "the_cell's_moment_μB": 3, "moment_on_the_guest_μB": 1.01, "highest_filled_orbital": {"eV": -0.26, "percent_on_the_guest": 10}, "lowest_empty_orbital": {"eV": 0.81, "percent_on_the_guest": 34}}, "0": {"no_atom_moved_in_this_functional": true, "nearest_atoms_Å": {"Te": [2.68, 2.68, 2.71, 2.71]}, "guest_off_its_site_Å": 0.22, "largest_move_of_a_host_atom_Å": 0.25, "the_cell's_moment_μB": 2, "moment_on_the_guest_μB": 0.89, "highest_filled_orbital": {"eV": 0.17, "percent_on_the_guest": 24}, "lowest_empty_orbital": {"eV": 1.36, "percent_on_the_guest": 43}}, "-1": {"no_atom_moved_in_this_functional": true, "nearest_atoms_Å": {"Te": [2.7, 2.71, 2.71, 2.71]}, "guest_off_its_site_Å": 0.01, "largest_move_of_a_host_atom_Å": 0.2, "the_cell's_moment_μB": 1, "moment_on_the_guest_μB": 0.6, "highest_filled_orbital": {"eV": 0.77, "percent_on_the_guest": 38}, "lowest_empty_orbital": {"eV": 2.23, "percent_on_the_guest": 56}}, "-2": {"nearest_atoms_Å": {"Te": [2.69, 2.7, 2.7, 2.7]}, "guest_off_its_site_Å": 0.02, "largest_move_of_a_host_atom_Å": 0.15, "the_cell's_moment_μB": 0, "highest_filled_orbital": {"eV": 1.63, "percent_on_the_guest": 53}, "lowest_empty_orbital": {"eV": 3.76, "percent_on_the_guest": 1}}}}, "DD-RSH-CAM": {"moments_and_shares": "Hirshfeld's and Voronoi's, in our DFT code", "nearest_atoms_of_the_replaced_atom_Å": {"Te": [2.84, 2.84, 2.84, 2.84]}, "by_charge": {"+1": {"nearest_atoms_Å": {"Te": [2.67, 2.67, 2.67, 2.68]}, "guest_off_its_site_Å": 0.02, "largest_move_of_a_host_atom_Å": 0.18, "the_cell's_moment_μB": 3, "moment_on_the_guest_μB": 1.06, "highest_filled_orbital": {"eV": -0.32, "percent_on_the_guest": 4}, "lowest_empty_orbital": {"eV": 1.39, "percent_on_the_guest": 35}}, "0": {"no_atom_moved_in_this_functional": true, "nearest_atoms_Å": {"Te": [2.69, 2.69, 2.72, 2.72]}, "guest_off_its_site_Å": 0.22, "largest_move_of_a_host_atom_Å": 0.25, "the_cell's_moment_μB": 2, "moment_on_the_guest_μB": 1.04, "highest_filled_orbital": {"eV": 0.0, "percent_on_the_guest": 15}, "lowest_empty_orbital": {"eV": 2.11, "percent_on_the_guest": 49}}, "-1": {"nearest_atoms_Å": {"Te": [2.75, 2.76, 2.76, 2.77]}, "guest_off_its_site_Å": 0.01, "largest_move_of_a_host_atom_Å": 0.15, "the_cell's_moment_μB": 1, "moment_on_the_guest_μB": 0.77, "highest_filled_orbital": {"eV": 0.5, "percent_on_the_guest": 26}, "lowest_empty_orbital": {"eV": 3.52, "percent_on_the_guest": 64}}, "-2": {"nearest_atoms_Å": {"Te": [2.7, 2.7, 2.7, 2.7]}, "guest_off_its_site_Å": 0.02, "largest_move_of_a_host_atom_Å": 0.15, "the_cell's_moment_μB": 0, "highest_filled_orbital": {"eV": 1.51, "percent_on_the_guest": 47}, "lowest_empty_orbital": {"eV": 4.39, "percent_on_the_guest": 1}}}}}, "structure": {"host": {"relaxed_in": "r²SCAN+rVV10", "relaxed_by": "our DFT code", "cell": {"a": 6.458}, "sites": [["Mg", "3c", 0, 0.5, 0.5], ["Cd", "1a", 0, 0, 0], ["Te", "4e", 0.2529, 0.2529, 0.2529]], "starting_structure": "an ordered model of a disordered alloy, made by putting other elements into a structure from the Materials Project or the Crystallography Open Database and relaxing it with the learned potential PET-OMat"}, "defect_in_r²SCAN+rVV10": {"supercell_vectors_Å": [[6.458, -6.458, 6.458], [6.458, -6.458, -6.458], [6.458, 12.917, 0.0]], "the_16_nearest_atoms_from_the_guest_by_charge_Å": {"+1, not settled": [["Te", 1.55, 1.53, 1.52], ["Te", -1.53, -1.54, 1.52], ["Te", 1.53, -1.53, -1.53], ["Te", -1.53, 1.53, -1.54], ["Mg", -0.03, 3.21, 3.19], ["Mg", -3.21, 0.04, 3.19], ["Mg", 0.04, 3.2, -3.21], ["Mg", 0.03, -3.23, 3.19], ["Mg", 3.23, -0.05, 3.2], ["Mg", -3.21, -0.04, -3.21], ["Mg", -0.03, -3.22, -3.21], ["Mg", 3.22, 0.03, -3.21], ["Mg", -3.22, 3.22, 0.01], ["Mg", 3.24, 3.21, -0.05], ["Mg", 3.23, -3.23, 0.01], ["Mg", -3.23, -3.23, -0.05]], "0, not settled": [["Te", -1.69, 1.66, -1.24], ["Te", 1.69, -1.66, -1.26], ["Te", 1.5, 1.49, 1.71], ["Te", -1.51, -1.47, 1.71], ["Mg", 0.0, -3.18, -2.9], ["Mg", -0.01, 3.19, -2.9], ["Mg", 3.22, -0.01, -2.92], ["Mg", -3.22, 0.02, -2.92], ["Mg", 3.19, 3.18, 0.23], ["Mg", -3.2, -3.18, 0.23], ["Mg", 0.0, -3.17, 3.38], ["Mg", -0.01, 3.18, 3.38], ["Mg", 3.19, -0.02, 3.39], ["Mg", -3.2, 0.03, 3.39], ["Mg", 3.3, -3.3, 0.28], ["Mg", -3.31, 3.31, 0.28]], "-1": [["Te", -1.62, 1.62, -1.43], ["Te", 1.62, -1.62, -1.44], ["Te", -1.62, -1.6, 1.47], ["Te", 1.6, 1.62, 1.47], ["Mg", 3.17, -0.03, -3.1], ["Mg", -3.17, 0.04, -3.1], ["Mg", -0.05, 3.17, -3.1], ["Mg", 0.04, -3.17, -3.11], ["Mg", 3.16, 0.04, 3.12], ["Mg", -0.04, -3.17, 3.12], ["Mg", -3.17, -0.02, 3.12], ["Mg", 0.03, 3.18, 3.14], ["Mg", 3.24, 3.27, 0.02], ["Mg", -3.25, -3.26, 0.02], ["Mg", 3.28, -3.27, 0.0], ["Mg", -3.28, 3.27, 0.0]], "-2": [["Te", 1.52, -1.54, -1.57], ["Te", 1.52, 1.56, 1.55], ["Te", -1.53, 1.55, -1.55], ["Te", -1.55, -1.54, 1.55], ["Mg", 3.13, 0.06, 3.16], ["Mg", 3.15, -3.15, -0.08], ["Mg", 3.14, 3.17, 0.06], ["Mg", -3.17, -3.15, 0.06], ["Mg", -0.05, -3.15, 3.17], ["Mg", -3.16, -0.04, 3.17], ["Mg", -3.17, 3.17, -0.08], ["Mg", 3.14, -0.07, -3.2], ["Mg", 0.03, 3.19, 3.17], ["Mg", -3.17, 0.1, -3.19], ["Mg", 0.06, -3.17, -3.21], ["Mg", -0.1, 3.19, -3.2]]}}}, "notes": {"on all the methods": ["Charges from +4 to −2 were calculated, in a supercell of 48 atoms whose images lie 11.2 Å apart. There, at one mean-value k-point, away from Γ, VASP relaxed 55 defect structures with PBEsol, and then, with r²SCAN+rVV10, the best at each charge that the defect held. A relaxation stops, often at its first step in the second functional, once it is predicted to gain under 4 meV more in the first or 8 meV in the second (16 after its first step), and that gain is counted. One that runs out of steps may have up to 50 meV left. The size correction (after Kumagai and Oba) uses a static permittivity of 7.9. Of the structures in PBEsol, 28 began from random distortions, at charges of +2, +1, 0, −1 and −2. Where PBEsol left other forms near the best there, the lowest few were relaxed in r²SCAN+rVV10 too. Last, two in PBEsol began from the best structure of a nearby charge. That stage found no clearly lower state that is counted.", "An electron that might trap itself beside it wasn't sought.", "Only the nearest neighbours are listed, so longer bonds may be left out.", "Every value leaves out spin–orbit coupling, which in r²SCAN+rVV10 narrows the host's gap by 0.26 eV (11%).", "The host was relaxed with its symmetry kept. On a coarser k-mesh that both codes took, VASP's gap with the supercell's PAW files differs from our DFT code's in HSE06 by −0.081 eV (−3.0%), and in DD-RSH-CAM by −0.085 eV (−2.5%). The conduction-band bottom is set by our DFT code's gap, so depths below it from VASP's cells would change by as much against VASP's own.", "DD-RSH-CAM's share of exact exchange comes from the electronic permittivity in r²SCAN, and wasn't made self-consistent. Fitted to the screening in the random-phase approximation on r²SCAN's bands, its inverse range is 1.11 Å⁻¹.", "The search can still miss a lower structure. In 91 settled defects of a random sample, twelve further random starting structures at each charge that they held lowered the least energy at some Fermi level by over 0.1 eV in 11, in r²SCAN's first supercell. The median of those falls was 0.4 eV (17% of the gap), and the largest 1.9 eV. Counting unstable charges too, 27 of 424 states fell by over 0.1 eV. This record's values include no such further random structures.", "To scale any error here, 0.1 eV is 3.6% of this crystal's gap in HSE06. The tests and other runs of ours that the methods' notes cite mostly used earlier builds of the programs."], "on r²SCAN+rVV10": ["Aligned by the mean electrostatic potential, HSE06's valence-band top lies 0.29 eV below r²SCAN+rVV10's, and its conduction-band bottom 0.06 eV above r²SCAN+rVV10's, whose gap is 2.40 eV with the supercell's settings. Unless it is said below, a deep level stays put while those edges move, so its depth changes by that edge's shift.", "With r²SCAN+rVV10, VASP also relaxed the states that are stable or nearly so in a larger supercell, of 96 atoms whose images lie 15.8 Å apart, and corrected them likewise. That changed their energies by −0.11 eV at +2, −0.07 eV at +1, −0.01 eV at 0, 0.00 eV at −1 and −0.02 eV at −2. The results include those changes, while the structures and the relaxation that follows a capture are the first cell's. Any other charge takes the change of the nearest one that was repeated. Counting from the valence-band top, the first cell alone gave (+1/0) at 0.49 eV; (0/−1) at 1.42 eV; (−1/−2) at 2.43 eV.", "At a charge of 0, with two unpaired electrons and 58% of the atoms' spin on one Pd, it has 4 Te at 2.68 to 2.71 Å, where Cd had 4 Te at 2.83 Å. At a charge of −1, with one unpaired electron and 70% of the atoms' spin on one Pd, it has 4 Te at 2.71 Å, where Cd had 4 Te at 2.83 Å. At a charge of +1, with three unpaired electrons and 46% of the atoms' spin on one Pd, it has 4 Te at 2.65 Å, where Cd had 4 Te at 2.83 Å. At a charge of −2, it has 4 Te at 2.67 Å, where Cd had 4 Te at 2.83 Å.", "These energies put the crystal 1 meV per atom above its competing phases of other formulas, which is within the functional's error, so it is taken as level with them, which narrows the chemical potentials' range or fixes them.", "At a charge of −1 the defect can capture a hole from the valence-band top, which frees 1.43 eV. The atoms then move, by 4.6 amu^½ Å in mass-weighted distance, and give 0.25 eV to phonons, so the emission peaks at 1.18 eV. Of that relaxation, 0.09 eV is the correction for the cell's size, mostly for the ions' polarisation beyond it. The motion and its forces are only those within the cell. By the forces that set off that motion, the phonons' mean energy is 23 meV, and so the Huang–Rhys factor is 11. That makes the band 0.18 eV wide at half its height in the cold, and 0.28 eV at 300 K. The two states' parabolas cross 1.4 eV up, which is the classical barrier to capture without light. Any error in HSE06's gap passes into these energies. Stiff modes rule the phonons' mean energy, so the Huang–Rhys factor is a lower bound. This isn't the light of a transition within Pd's own d or f shells, which wasn't calculated. In our tests of an earlier version of this method in GaN, emission peaks were 0.15 to 0.9 eV too low, or 4 to 26% of its gap.", "Where Pd has a partly filled d or f shell, its levels are less sure, since r²SCAN misplaces such a shell. The spin isn't settled, since in the first supercell, with one unpaired electron the charge of +1 lies only about 0.05 eV higher than with three; and with no unpaired electrons the charge of 0 lies only about 0.14 eV higher than with two.", "These numbers aren't settled, and are only for information. With the Fermi level at the valence-band top, the formation energy came out at 3.59 eV at a charge of +4.", "The size correction reaches 1.5 eV in the first supercell, so the energy at a charge of +3 is less sure. HSE06 often makes so wide a gap too narrow, by a few tenths of an eV or, in the widest, by over 2 eV, so levels may lie further from one edge or both than is given, and one just inside the true gap may be missed. The edges' error also passes into the formation energies of charged states, and of those with a shallow or localised carrier.", "The chemical potentials rest on energies at 0 K in r²SCAN+rVV10, by our DFT code, of the elements, the host and any competing phases, each relaxed within its symmetry and searched for lower magnetic states in small cells. Those phases were picked from lists of known and predicted crystals by earlier calculations and learned potentials' estimates, so one may have been missed. Unmeasured cells that seem to be only the host with a little of the guest weren't counted."], "on HSE06": ["Our DFT code then relaxed the perfect cell and ten of the defect's structures in HSE06, on the same lattice but without dispersion forces. The perfect cell's atoms hardly moved. The valence-band top and the gap of 2.75 eV are HSE06's by our DFT code for the crystal's own cell, whose atoms were relaxed likewise, but on a k-mesh and with its symmetry kept. That hardly changed the gap.", "At each structure's end our DFT code searched for a lower electronic state, with the net spin free. The atoms were held in that search, so it can miss a state that is lower only once they have moved. For the states that count it found none more than 0.03 eV lower.", "With r²SCAN+rVV10, VASP also relaxed the states that are stable or nearly so in a larger supercell, of 96 atoms whose images lie 15.8 Å apart, and corrected them likewise. That changed their energies by −0.11 eV at +2, −0.07 eV at +1, −0.01 eV at 0, 0.00 eV at −1 and −0.02 eV at −2. HSE06 wasn't run in that cell, and its energies at those charges are given the same changes. Any other charge takes the change of the nearest one that was repeated.", "As the Fermi level rises through the gap, the defect's charge goes from +1 to 0, then −1, then −2. (+1/0) lies 0.37 eV above the valence-band top and 2.38 eV below the conduction-band bottom. (0/−1) lies 1.24 eV above the valence-band top and 1.52 eV below the conduction-band bottom. (−1/−2) lies 2.43 eV above the valence-band top and 0.33 eV below the conduction-band bottom.", "Counting from the valence-band top, the study from r²SCAN+rVV10's energies, in the same gap, has (+1/0) at 0.55 eV; (0/−1) at 1.43 eV; (−1/−2) at 2.41 eV.", "At a charge of 0, with two unpaired electrons and 45% of the atoms' spin on one Pd, it has 4 Te at 2.68 to 2.71 Å, where Cd had 4 Te at 2.83 Å. At a charge of +1, with three unpaired electrons and 34% of the atoms' spin on one Pd, it has 4 Te at 2.67 Å, where Cd had 4 Te at 2.83 Å. At a charge of −1, with one unpaired electron and 60% of the atoms' spin on one Pd, it has 4 Te at 2.71 Å, where Cd had 4 Te at 2.83 Å. At a charge of −2, it has 4 Te at 2.70 Å, where Cd had 4 Te at 2.83 Å.", "The defect's own relaxation in HSE06 gained 0.05 eV at +4, 0.04 eV at +3, 0.03 eV at +2, 0.01 eV at +1, 0.00 eV at 0, 0.00 eV at −1 and 0.01 eV at −2.", "At a charge of 0 the defect can capture an electron from the conduction-band bottom, which frees 1.52 eV. The atoms then move, by 4.6 amu^½ Å in mass-weighted distance, and give 0.23 eV to phonons, so the emission peaks at 1.28 eV. Of that relaxation, 0.08 eV is the correction for the cell's size, mostly for the ions' polarisation beyond it. The motion and its forces are only those within the cell. By the forces that set off that motion, the phonons' mean energy is 26 meV, and so the Huang–Rhys factor is 8.8. That makes the band 0.18 eV wide at half its height in the cold, and 0.27 eV at 300 K. The two states' parabolas cross 1.8 eV up, which is the classical barrier to capture without light. Any error in HSE06's gap passes into these energies. Stiff modes rule the phonons' mean energy, so the Huang–Rhys factor is a lower bound. This isn't the light of a transition within Pd's own d or f shells, which wasn't calculated. This hybrid's light, as it's calculated here, wasn't checked against measurement.", "Where Pd has a partly filled d or f shell, its levels are less sure, since its starting structures and spins come from semilocal functionals, and a hybrid too can misplace such a shell.", "HSE06 often makes so wide a gap too narrow, by a few tenths of an eV or, in the widest, by over 2 eV, so levels may lie further from one edge or both than is given, and one just inside the true gap may be missed.", "The search can miss holes that are trapped on separate anions, and the hybrid was given a further start for them only where its notes say so, on one choice of atoms. So a state with several holes may lie lower than any here, by some tenths of an eV or more, which would move or add levels on the valence band's side."], "on DD-RSH-CAM": ["Our DFT code then relaxed the perfect cell and ten of the defect's structures in DD-RSH-CAM, on the same lattice but without dispersion forces. The perfect cell's atoms moved by up to 0.01 Å, which gained 0.00 eV, and the defect's structures were given the same moves beforehand. The valence-band top and the gap of 3.36 eV are DD-RSH-CAM's by our DFT code for the crystal's own cell, whose atoms were relaxed likewise, but on a k-mesh and with its symmetry kept. That narrowed the gap by 0.01 eV. DD-RSH-CAM's share of exact exchange falls from 100% at short range to 18% at long range, which is the inverse of the crystal's electronic permittivity, and is half way between at 0.4 Å.", "At each structure's end our DFT code searched for a lower electronic state, with the net spin free. The atoms were held in that search, so it can miss a state that is lower only once they have moved. At a charge of +4 it found a state 0.03 eV lower, with a net moment of 0.0 μB, which isn't counted, since a carrier is in a band or a wide orbital there, which gains too much by exchange with itself in so small a cell.", "With r²SCAN+rVV10, VASP also relaxed the states that are stable or nearly so in a larger supercell, of 96 atoms whose images lie 15.8 Å apart, and corrected them likewise. That changed their energies by −0.11 eV at +2, −0.07 eV at +1, −0.01 eV at 0, 0.00 eV at −1 and −0.02 eV at −2. DD-RSH-CAM wasn't run in that cell, and its energies at those charges are given the same changes. Any other charge takes the change of the nearest one that was repeated.", "As the Fermi level rises through the gap, the defect's charge goes from +1 to 0, then −1, then −2. (+1/0) lies 0.48 eV above the valence-band top and 2.87 eV below the conduction-band bottom. (0/−1) lies 1.39 eV above the valence-band top and 1.97 eV below the conduction-band bottom. (−1/−2) lies 3.01 eV above the valence-band top and 0.35 eV below the conduction-band bottom.", "Counting from the valence-band top, the study from r²SCAN+rVV10's energies, in HSE06's gap of 2.8 eV, has (+1/0) at 0.55 eV; (0/−1) at 1.43 eV; (−1/−2) at 2.41 eV. That puts (+1/0) 2.20 eV, (0/−1) 1.33 eV and (−1/−2) 0.34 eV below HSE06's conduction-band bottom.", "At a charge of 0, with two unpaired electrons and 52% of the atoms' spin on one Pd, it has 4 Te at 2.69 to 2.72 Å, where Cd had 4 Te at 2.84 Å. At a charge of +1, with three unpaired electrons and 35% of the atoms' spin on one Pd, it has 4 Te at 2.67 Å, where Cd had 4 Te at 2.84 Å. At a charge of −1, with one unpaired electron and 77% of the atoms' spin on one Pd, it has 4 Te at 2.76 Å, where Cd had 4 Te at 2.84 Å. At a charge of −2, it has 4 Te at 2.70 Å, where Cd had 4 Te at 2.84 Å.", "The defect's own relaxation in DD-RSH-CAM gained 0.10 eV at +4, 0.06 eV at +3, 0.05 eV at +2, 0.01 eV at +1, 0.00 eV at 0, 0.03 eV at −1 and 0.01 eV at −2.", "At a charge of 0 the defect can capture an electron from the conduction-band bottom, which frees 1.97 eV. The atoms then move, by 4.8 amu^½ Å in mass-weighted distance, and give 0.28 eV to phonons, so the emission peaks at 1.69 eV. Of that relaxation, 0.09 eV is the correction for the cell's size, mostly for the ions' polarisation beyond it. The motion and its forces are only those within the cell. By the forces that set off that motion, the phonons' mean energy is 25 meV, and so the Huang–Rhys factor is 11. That makes the band 0.20 eV wide at half its height in the cold, and 0.29 eV at 300 K. The two states' parabolas cross 2.6 eV up, which is the classical barrier to capture without light. Any error in DD-RSH-CAM's gap passes into these energies. Stiff modes rule the phonons' mean energy, so the Huang–Rhys factor is a lower bound. This isn't the light of a transition within Pd's own d or f shells, which wasn't calculated. This hybrid's light, as it's calculated here, wasn't checked against measurement.", "Where Pd has a partly filled d or f shell, its levels are less sure, since its starting structures and spins come from semilocal functionals, and a hybrid too can misplace such a shell.", "The search can miss holes that are trapped on separate anions, and the hybrid was given a further start for them only where its notes say so, on one choice of atoms. So a state with several holes may lie lower than any here, by some tenths of an eV or more, which would move or add levels on the valence band's side."]}, "run_times": ["HSE06 single point, with a search for lower states, in our DFT code (48 atoms): 19 s on one H200.", "HSE06 relaxation, with a search for lower states, in our DFT code (48 atoms): 11 s on one H200.", "HSE06 band edges of the host in our DFT code, 2 runs (8 atoms): 7 to 15 s each on 16 vCPUs (AMD EPYC).", "HSE06 relaxation of the host's own cell in our DFT code (8 atoms): 12 s on 8 vCPUs (Intel Xeon).", "HSE06 relaxation, with a search for lower states, in our DFT code, 10 runs (48 atoms): 308 to 3,066 s each on 8 vCPUs (AMD EPYC, Intel Xeon).", "DD-RSH-CAM single point, with a search for lower states, in our DFT code (48 atoms): 22 s on one H200.", "DD-RSH-CAM relaxation, with a search for lower states, in our DFT code (48 atoms): 21 s on one H200.", "DD-RSH-CAM band edges of the host in our DFT code, 2 runs (8 atoms): 10 to 39 s each on 16 vCPUs (AMD EPYC, Intel Xeon).", "DD-RSH-CAM relaxation of the host's own cell in our DFT code (8 atoms): 51 s on 8 vCPUs (Intel Xeon).", "DD-RSH-CAM relaxation, with a search for lower states, in our DFT code, 10 runs (48 atoms): 703 to 3,732 s each on 8 vCPUs (AMD EPYC, Intel Xeon).", "HSE06 single point, with a search for lower states, in our DFT code (48 atoms): 936 s on 8 vCPUs (Intel Xeon).", "DD-RSH-CAM single point, with a search for lower states, in our DFT code (48 atoms): 1,328 s on 8 vCPUs (Intel Xeon).", "HSE06 single point of a reference in our DFT code, 2 runs (1 to 2 atoms): 12 to 22 s each on 8 vCPUs (AMD EPYC).", "r²SCAN+rVV10 single point, with a search for lower states, in our DFT code, 5 runs (48 atoms): 62 to 312 s each on 8 vCPUs (AMD EPYC, Intel Xeon).", "r²SCAN+rVV10 single point of a reference in our DFT code, 2 runs (1 to 2 atoms): 4 s each on 8 vCPUs (AMD EPYC, Intel Xeon).", "G₀W₀ of the host in our DFT code (8 atoms): 9 s on 16 vCPUs (AMD EPYC).", "G₀W₀ of a doped supercell in our DFT code (48 atoms): 611 s on 16 vCPUs (Intel Xeon)."]}